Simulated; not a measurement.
{"formula": "BaCa2CoF8", "space_group": "P2/m", "property": "Bader charges", "method": {"name": "r²SCAN+U (U = 2.3 eV on Co), with Bader's analysis of the density", "program": "our DFT code", "known_error": "In our tests on over 100 crystals, our DFT code's and VASP's mean charges of an element differed by 0.01 e in the median, and by about 0.3 e at most, in perchlorates, where our DFT code's match a calculation with all the electrons."}, "notes": ["A Bader charge is not an oxidation state: in a salt it's usually smaller, and in an alloy it also counts how the atoms share the space.", "Our own script averages the atoms' charges, and gives any maximum of the density on a bond between two like atoms of a non-metal or metalloid to those atoms.", "The remaining notes are on the crystal's structure and ground state.", "In our tests on five chlorides and bromides, the gap in r²SCAN with a U was up to 1.5 eV too narrow. We have tested no fluoride, whose gap may be several eV too narrow.", "r²SCAN+U can choose the wrong magnetic order, or give one to a crystal that really has none."], "caution": "The crystal's structure or ground state is in some doubt; see the notes after the results.", "values": {"mean_charges_e": {"Ba": 1.69, "Ca": 1.7, "Co": 1.57, "F": -0.83}, "mean_basin_volumes_Å3": {"Ba": 22.4, "Ca": 11.8, "Co": 10.1, "F": 14.3}}, "structure": {"cell": {"a": 4.071, "b": 7.652, "c": 5.507, "beta": 94.52}, "sites": [["Ba", "1a", 0, 0, 0], ["Ca", "2l", 0.5, 0.2705, 0.5], ["Co", "1b", 0, 0.5, 0], ["F", "2m", 0.4787, 0, 0.7197], ["F", "2n", 0.4419, 0.5, 0.2317], ["F", "4o", 0.0334, 0.2876, 0.747]], "relaxed_in": "r²SCAN+U (U = 2.3 eV on Co)", "starting_structure": "a calculated one from the Alexandria database"}, "ground_state": {"method": "r²SCAN+U", "program": "our DFT code", "energy_above_hull_meV_per_atom": 102, "magnetic_order": "antiferromagnetic"}, "notes_on_the_results": {"notes": ["The remaining notes are on the crystal's structure and ground state.", "The crystal's relaxation moved far from the starting structure.", "The crystal's relaxation began in space group P-1 with 12 atoms in the primitive cell, and ended within 0.03 Å of the higher symmetry of space group P2/m."]}, "run_times": {"this_property": ["Our DFT code, r²SCAN+U single point with Bader charges (24 atoms, 120 k-points, spin-polarised): 64 s on 16 vCPUs (Intel Xeon)."]}}